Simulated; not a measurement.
{"formula": "HoCoO3", "space_group": "Pnma", "property": "relaxed structure and ground state", "method": {"name": "r²SCAN+D4", "program": "our DFT code", "in_general": "The crystal is relaxed with density functional theory in our DFT code, a plane-wave PAW code, using r²SCAN+D4, with spin. That is r²SCAN, a meta-GGA functional, with the D4 correction for dispersion forces. DFT starts from a learned potential's guess (PET-MAD or PET-OMat) where that lies near the starting structure, and from the starting structure too where the guess goes far. A few collinear magnetic orders are tried wherever a moment survives, and the relaxation keeps the starting symmetry unless such an order lowers it. All this is at 0 K, for perfectly ordered crystals, without zero-point energy, spin–orbit coupling or a Hubbard U. D4 adds an attraction between pairs of atoms, whose strength goes by their elements, their numbers of neighbours and their estimated charges, and a term for triples. For many elements the pairs' strength can change abruptly with the number of neighbours, which put steps of up to 40 meV per atom in the energies of their measured crystals as we scaled the cells. Such steps turned up with Be, Na, Mg, K, Ca, Cr, Mn, Fe, Co, Ni, Rb, Sr, Tc, Ru, Pd, In, Sn, Cs, Ba, Eu, Re, Os, Tl and Pb, though seldom with some of them. Smaller ones, of up to about 7 meV per atom, also turned up with some of the other elements, most often Mo and W.", "caveats": ["Holding 4f in the core leaves false steps in formation energy. Beyond La's own error against measurement, our sesquioxides in plain r²SCAN are bound too weakly by 0.4 eV for each Pr, 0.25 for Nd and 0.1 for Sm, and too strongly by up to 0.1 for Tb to Er and 0.2 for Tm.", "The steps are smaller in alloys. The energy above competing phases mostly cancels these steps. A frozen 4f shell overstates the lanthanides' contraction. In our r²SCAN tests against measured cells, insulators' volumes were typically 2% too large with Pr or Nd and 1 to 2% too small with Dy to Tm, against 0.5% too large with Y, La or Lu.", "Our PAW files hold the 4f electrons of Ho in the core, as those of a trivalent ion, so its 4f moments and levels are left out unless a method treats that shell by name."]}, "notes": ["Ho is calculated as trivalent, with its 4f electrons held in the core, so their moment and levels are left out. Its PAW file is pslibrary's, regenerated by Quantum ESPRESSO 7.5's atomic code with an added f projector that was set by agreement with VASP.", "Holding 4f in the core leaves false steps in formation energy. Beyond La's own error against measurement, our sesquioxides in plain r²SCAN are bound too weakly by 0.4 eV for each Pr, 0.25 for Nd and 0.1 for Sm, and too strongly by up to 0.1 for Tb to Er and 0.2 for Tm. Gd's and Lu's, with 4f in the valence, are 0.15 and 0.2 too weak on that scale. The steps are smaller in alloys. The energy above competing phases mostly cancels these steps. A frozen 4f shell overstates the lanthanides' contraction. In our r²SCAN tests against measured cells, insulators' volumes were typically 2% too large with Pr or Nd and 1 to 2% too small with Dy to Tm, against 0.5% too large with Y, La or Lu.", "The dispersion term of r²SCAN+D4 can change abruptly with an atom's number of neighbours. As we scaled measured crystals' cells, this put steps of up to 9 meV per atom in the energies of some with Co. We didn't check this crystal or its elements' references for such a step. One could make its cell and energy wrong."], "values": {"volume_Å3_per_atom": 10.02, "density_g_per_cm3": 9.01, "formation_energy_eV_per_atom": -2.707, "band_gap_eV": 1.06, "least_direct_gap_eV": 1.06, "magnetic_order_without_4f_moments": "none"}, "structure": {"cell": {"a": 5.402, "b": 7.305, "c": 5.079}, "sites": [["Ho", "4c", 0.0734, 0.25, 0.4795], ["Co", "4a", 0, 0, 0], ["O", "4c", 0.4729, 0.25, 0.6005], ["O", "8d", 0.1985, 0.5501, 0.6921]], "relaxed_in": "r²SCAN+D4", "starting_structure": "a measured one from the Crystallography Open Database", "before_relaxation": {"space_group": "Pnma", "cell": {"a": 5.416, "b": 7.375, "c": 5.144}, "sites": [["Ho", "4c", 0.068, 0.25, 0.482], ["Co", "4a", 0, 0, 0], ["O", "4c", 0.4747, 0.25, 0.5957], ["O", "8d", 0.1999, 0.5485, 0.6952]]}}, "measured": ["Measured at an unlisted temperature: a = 5.416 Å, b = 7.375 Å and c = 5.144 Å (Alonso et al., Journal of Materials Chemistry 16, 1555, 2006; COD 7221402). The relaxed volume is 2.5% smaller. In the measured cell, the relaxed fractional coordinates put every atom within 0.04 Å of its measured place."], "notes_on_the_results": {"notes": ["Relaxed HoCoO₃: space group Pnma, 20 atoms in the primitive cell, 10.02 Å³ per atom, 9.01 g/cm³", "Neighbours: Ho has 8 O at 2.20 to 2.54 Å [1 more O at 3.00 Å]. Co has 6 O (2 at 1.90 and 4 at 1.93 Å) [CoO₆ octahedron]. O1 has 2 Co at 1.90 Å (148° apart) and 2 Ho at 2.20 and 2.24 Å. O2 has 2 Co at 1.93 Å (147° apart) and 3 Ho (1 at 2.25, 1 at 2.40 and 1 at 2.54 Å). The shortest Ho–Co distance is 2.94 Å, Ho–Ho 3.57 Å and Co–Co 3.65 Å.", "Formation energy: −2.707 eV per atom, from hcp Ho (space group P6_3/mmc, with weak ferromagnetic 5d moments in r²SCAN+D4), ferromagnetic fcc Co (space group Fm-3m; r²SCAN+D4 puts this form 26 meV per atom lower than hcp Co) and O₂ molecules.", "Magnetism: no moments. Ho's 4f moment is left out, since its 4f electrons are held in the core.", "This is the lowest state found from six collinear starts. With each relaxed and with the full k-points, this state lies 309 meV per Co below parallel spins.", "Band gap (r²SCAN+D4): 1.06 eV, direct, at Γ."]}, "run_times": {"this_calculation": ["Our DFT code, r²SCAN+D4 single point, 5 runs (20 atoms): from 5 s (36 k-points, light settings) to 41 s (54 k-points, spin-polarised) on 4 vCPUs (AMD EPYC), summing to 2.1 min.", "Our DFT code, r²SCAN+D4 single point, 6 runs (spin-polarised): from 11 s (20 atoms, 90 k-points, light settings) to 32 s (20 atoms, 420 k-points) on 16 vCPUs, summing to 2.0 min.", "Our DFT code, r²SCAN+D4 relaxation, 5 runs (20 atoms): from 16 s (200 k-points, 5 steps) to 88 s (200 k-points, spin-polarised, 5 steps) on 16 vCPUs, summing to 3.6 min.", "Our DFT code, r²SCAN+D4 single point with band energies (20 atoms, 54 k-points, bands at 80 k-points): 9 s on 16 vCPUs (Intel Xeon).", "Our DFT code, r²SCAN+D4 single point with band energies (20 atoms, 54 k-points, bands at 16 k-points): 9 s on 4 vCPUs (AMD EPYC).", "Together these used 1.7 vCPU-hours."]}}